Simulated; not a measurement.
{"material": "amorphous SiO₂/largely crystalline HfO₂ with an oxide layer of 50% C and 50% Ta", "family": "dipole layers between amorphous silica and largely crystalline hafnia", "design": {"dopant": "Ta", "codopant": "C", "share": 50}, "added_cations_1e14_per_cm2": {"C": 3.63, "Ta": 3.63}, "method": "Learned potentials made this structure. NEP89 quenched the two films, and PET-MAD relaxed them, and then, with every mass set to 25 u, melted the middle of the stack at 5000 K, held it at 3200 K for 4.5 ps, cooled it to 1400 K in 9 ps and then to 100 K, and relaxed it. r²SCAN at 500 eV (PAW, Γ point, dipole correction) then relaxed it for up to 12 steps, towards 0.12 eV/Å. Atoms tagged 0 stayed where the potentials put them, and those tagged 2 moved as one body. The undoped stacks' and crystalline oxides' values were calculated beforehand in the DFT code, with the same PAW files. A threshold shift is the vacuum step of a blank, which is the same stack with a layer of HfO₂, less this stack's. In trials with C alone, no chain of bonds joined the silica to the hafnia in 12 of 16 cells. The shift of such a cell is that of two separate faces with the oxide between them, and not of a bonded gate stack. About half of the carbon was free CO₂.", "check_against_measurements": "This method missed its check: for six elements, differences between mean shifts were 0.32 V off, where 0.25 was allowed and predicting no change gives 0.44. That supports a large change's direction, and not its size. The other quantities are unchecked.", "limits": "There is no silicon channel, gate metal or fixed charge, and the layer was put at the interface by hand. The potentials have no explicit long-range electrostatics. PET-MAD's energies favour large dipoles more than r²SCAN's do, so it probably exaggerates differences between layers. The slab's free faces can set its gap. The melt's height is fixed by an assumed volume for each oxide, which the added thickness mostly repeats.", "note": "This is one small glass. Its step scatters from glass to glass by 0.6 to 1.2 V, depending on the layer, so only the mean of many is a prediction. A state's shares are as the DFT code divides it among the atoms, and another division would give other shares.", "zero_of_the_shifts": "The blank only adds HfO₂ to HfO₂, which should shift nothing, yet its vacuum step lies 0.26 ± 0.05 V from that of the stack with no layer, for an unknown cause. So the zero of these shifts is unsure by about that much, and those from the blank were mostly more negative than the measured ones.", "threshold_shift_of_all_cells_V": {"mean": -0.28, "standard_error": 0.088, "cells": 122, "mean_from_the_stack_with_no_layer": -0.017}, "r2SCAN": {"vacuum_step_hafnia_less_silica_eV": -1.639, "slab_gap_eV": 4.414, "highest_filled_state_shares": {"O": 0.94, "Si": 0.0, "Hf": 0.02, "Ta": 0.03, "C": 0.01}, "lowest_empty_state_shares": {"O": 0.35, "Si": 0.0, "Hf": 0.1, "Ta": 0.51, "C": 0.04}, "threshold_shift_V": 0.865, "largest_force_left_eV_per_angstrom": 1.155, "dopants": {"C": {"effective_coordination_number": 2.49, "oxygen_bond_angstrom": 1.223, "share_of_its_oxygens_on_Si": 0.0, "share_of_its_oxygens_on_Hf": 0.1}, "Ta": {"effective_coordination_number": 4.36, "oxygen_bond_angstrom": 1.909, "share_of_its_oxygens_on_Si": 0.12, "share_of_its_oxygens_on_Hf": 0.41}}, "Si_O_Si_bridges": 47, "oxygens_on_one_Si": 2, "O_O_bonds": 0}, "structure_from_the_learned_potentials": {"cell_angstrom": [10.5, 10.5, 30.0], "elements": "O O O O O O Si O O O O Si O Si O O O O O O Si Si O O O Si O O Si Si O O Si O O O Si Si O O O Si O Si O Si O O O O O Si Si Si O O Si Si O Si O Si O Si O O O Si O O O Si O O O Hf O O O Hf Hf Hf O O O Hf Hf O O O O O O O O O O O Hf O O Hf O Hf O Hf O O Hf Hf O O Hf O O Hf Hf Hf O O O O O Hf Hf Hf O O O O O O Hf O O O Hf Hf O O Hf Hf O O O O O O O Ta Ta O O O C Ta O C O O C O O O O O C Ta O O", "tags": "10001101011011010100010001101011110100110100101110011000110110110010001012112222121121221212222111111221211221212112211222212111121221121112221211111111111111111111111111", "positions_angstrom": [[0.106, 5.52, 12.42], [0.661, 9.747, 8.092], [6.392, 0.08, 5.827], [7.056, 6.276, 7.717], [9.122, 1.125, 11.672], [6.563, 4.414, 9.532], [3.548, 4.322, 8.339], [0.881, 0.347, 12.718], [1.014, 5.761, 5.469], [3.138, 9.402, 12.391], [3.77, 7.035, 11.353], [2.032, 4.522, 5.768], [2.192, 8.78, 10.109], [6.405, 9.348, 9.863], [0.21, 8.219, 5.974], [8.569, 2.082, 9.365], [8.786, 9.761, 6.817], [3.599, 5.405, 9.494], [6.623, 9.384, 8.241], [3.448, 2.837, 8.986], [7.683, 5.137, 8.648], [3.534, 8.595, 11.028], [4.848, 4.446, 7.37], [6.923, 8.059, 5.892], [3.56, 4.6, 5.116], [10.32, 6.072, 9.424], [4.963, 4.527, 11.59], [0.083, 6.417, 7.881], [1.634, 10.082, 9.332], [8.781, 2.547, 7.841], [7.187, 8.052, 10.484], [2.465, 4.694, 11.791], [1.703, 9.512, 13.148], [1.912, 9.781, 14.725], [0.452, 0.403, 5.714], [0.565, 2.863, 11.819], [10.4, 6.648, 6.27], [6.131, 1.59, 6.395], [0.594, 4.731, 9.934], [8.871, 7.516, 12.454], [1.228, 3.154, 5.319], [0.911, 4.413, 11.51], [7.602, 1.926, 6.954], [0.953, 1.858, 6.28], [0.142, 7.257, 10.482], [5.069, 4.354, 5.763], [8.744, 5.818, 9.638], [4.856, 9.192, 10.315], [7.072, 2.808, 11.462], [2.431, 1.623, 6.89], [10.278, 2.245, 7.334], [0.232, 1.281, 11.583], [7.873, 1.568, 10.74], [3.51, 1.493, 8.082], [5.62, 2.829, 5.443], [5.017, 1.381, 7.548], [7.397, 7.194, 11.86], [6.496, 4.303, 11.153], [8.871, 6.285, 5.784], [3.713, 5.443, 11.112], [0.835, 0.705, 10.192], [7.275, 6.494, 6.125], [7.288, 5.559, 11.8], [10.391, 7.121, 12.092], [2.263, 4.556, 7.38], [8.531, 4.134, 7.71], [6.938, 0.276, 10.462], [10.399, 9.663, 6.647], [6.222, 5.468, 5.37], [3.064, 0.186, 8.891], [0.865, 8.139, 12.883], [7.186, 9.444, 6.706], [5.89, 9.81, 19.182], [4.069, 10.21, 24.871], [4.112, 9.132, 20.872], [9.363, 8.002, 20.683], [9.306, 2.563, 22.87], [7.566, 7.77, 24.826], [7.572, 10.212, 24.874], [5.817, 3.811, 24.454], [5.636, 2.72, 20.823], [7.568, 1.152, 23.349], [2.294, 1.406, 19.197], [7.488, 1.831, 21.074], [4.067, 2.517, 24.821], [7.844, 10.406, 18.797], [4.072, 6.397, 23.348], [9.319, 0.033, 23.06], [6.976, 4.417, 17.606], [4.066, 4.96, 24.879], [2.346, 6.315, 19.436], [2.312, 2.557, 22.869], [0.572, 4.956, 24.884], [9.314, 7.811, 22.868], [5.821, 0.034, 23.057], [7.654, 6.691, 21.122], [6.173, 4.481, 20.145], [3.706, 10.434, 17.273], [2.323, 2.579, 20.792], [7.718, 9.289, 20.748], [9.011, 4.223, 19.65], [5.821, 9.062, 24.446], [5.815, 2.56, 22.866], [4.32, 5.555, 19.607], [7.567, 4.961, 24.883], [9.395, 2.582, 20.698], [5.159, 1.968, 19.0], [0.562, 2.514, 24.824], [9.316, 3.811, 24.458], [5.963, 8.252, 20.719], [5.82, 5.281, 23.064], [3.809, 3.919, 20.752], [7.569, 6.4, 23.354], [5.876, 6.874, 19.216], [0.751, 10.476, 17.354], [2.322, 9.059, 24.447], [0.573, 6.394, 23.351], [3.99, 0.048, 19.331], [1.757, 7.663, 16.677], [2.328, 7.806, 22.862], [7.561, 2.518, 24.827], [4.076, 7.767, 24.819], [9.32, 5.284, 23.072], [2.345, 7.947, 20.753], [4.068, 1.148, 23.346], [0.476, 5.366, 19.405], [0.489, 6.558, 21.16], [4.068, 1.322, 21.216], [0.572, 1.326, 21.22], [0.577, 7.765, 24.818], [1.447, 4.401, 17.743], [2.32, 5.279, 23.061], [9.32, 9.063, 24.452], [0.613, 9.1, 21.028], [0.759, 3.807, 20.613], [0.57, 10.206, 24.877], [7.581, 5.603, 19.155], [0.623, 10.474, 19.458], [4.127, 6.673, 21.272], [2.317, 0.031, 23.058], [0.568, 1.146, 23.351], [2.318, 3.81, 24.454], [9.393, 6.64, 19.024], [5.821, 7.809, 22.862], [2.323, 9.271, 19.203], [7.212, 1.46, 17.483], [7.891, 9.269, 17.12], [2.082, 2.125, 16.065], [3.875, 7.226, 17.502], [2.18, 0.261, 16.306], [5.655, 7.532, 14.696], [5.1, 5.69, 15.57], [9.41, 1.276, 19.227], [4.065, 6.215, 13.747], [2.814, 7.463, 17.093], [5.972, 2.823, 17.46], [8.196, 3.623, 14.521], [7.276, 8.643, 16.224], [10.395, 3.965, 15.17], [7.036, 9.094, 15.056], [9.296, 3.796, 14.842], [3.014, 4.892, 15.202], [6.27, 7.699, 12.895], [4.663, 2.732, 16.148], [9.539, 9.269, 19.065], [4.338, 8.579, 15.049], [4.072, 5.571, 14.808], [2.87, 3.721, 16.727], [4.124, 4.247, 18.037], [6.813, 7.434, 16.424]]}, "structure_after_r2SCAN": {"cell_angstrom": [10.5, 10.5, 30.0], "elements": "O O O O O O Si O O O O Si O Si O O O O O O Si Si O O O Si O O Si Si O O Si O O O Si Si O O O Si O Si O Si O O O O O Si Si Si O O Si Si O Si O Si O Si O O O Si O O O Si O O O Hf O O O Hf Hf Hf O O O Hf Hf O O O O O O O O O O O Hf O O Hf O Hf O Hf O O Hf Hf O O Hf O O Hf Hf Hf O O O O O Hf Hf Hf O O O O O O Hf O O O Hf Hf O O Hf Hf O O O O O O O Ta Ta O O O C Ta O C O O C O O O O O C Ta O O", "tags": "10001101011011010100010001101011110100110100101110011000110110110010001012112222121121221212222111111221211221212112211222212111121221121112221211111111111111111111111111", "positions_angstrom": [[0.152, 5.474, 12.438], [0.661, 9.747, 8.092], [6.392, 0.08, 5.827], [7.056, 6.276, 7.717], [9.18, 1.065, 11.695], [6.574, 4.408, 9.543], [3.548, 4.322, 8.339], [0.967, 0.334, 12.811], [1.014, 5.761, 5.469], [3.147, 9.352, 12.365], [3.835, 6.999, 11.42], [2.032, 4.522, 5.768], [2.254, 8.704, 10.046], [6.426, 9.333, 9.875], [0.21, 8.219, 5.974], [8.6, 2.064, 9.368], [8.786, 9.761, 6.817], [3.625, 5.407, 9.499], [6.623, 9.384, 8.241], [3.448, 2.837, 8.986], [7.683, 5.137, 8.648], [3.559, 8.545, 11.017], [4.848, 4.446, 7.37], [6.923, 8.059, 5.892], [3.56, 4.6, 5.116], [10.33, 6.048, 9.424], [4.991, 4.484, 11.598], [0.083, 6.417, 7.881], [1.659, 10.029, 9.33], [8.781, 2.547, 7.841], [7.159, 8.037, 10.572], [2.494, 4.666, 11.772], [1.762, 9.463, 13.212], [2.124, 9.624, 14.754], [0.452, 0.403, 5.714], [0.608, 2.818, 11.805], [10.4, 6.648, 6.27], [6.131, 1.59, 6.395], [0.6, 4.699, 9.928], [8.925, 7.47, 12.456], [1.228, 3.154, 5.319], [0.938, 4.372, 11.501], [7.602, 1.926, 6.954], [0.953, 1.858, 6.28], [0.186, 7.212, 10.495], [5.069, 4.354, 5.763], [8.751, 5.816, 9.638], [4.876, 9.176, 10.314], [7.13, 2.782, 11.46], [2.431, 1.623, 6.89], [10.278, 2.245, 7.334], [0.294, 1.22, 11.639], [7.94, 1.533, 10.756], [3.51, 1.493, 8.082], [5.62, 2.829, 5.443], [5.017, 1.381, 7.548], [7.436, 7.158, 11.922], [6.528, 4.268, 11.162], [8.871, 6.285, 5.784], [3.752, 5.415, 11.117], [0.877, 0.588, 10.263], [7.275, 6.494, 6.125], [7.301, 5.536, 11.814], [10.449, 7.077, 12.108], [2.263, 4.556, 7.38], [8.531, 4.134, 7.71], [6.997, 0.245, 10.47], [10.399, 9.663, 6.647], [6.222, 5.468, 5.37], [3.064, 0.186, 8.891], [0.897, 8.11, 12.9], [7.186, 9.444, 6.706], [6.669, 9.084, 19.482], [4.837, 9.464, 25.152], [4.867, 8.373, 21.127], [10.126, 7.267, 20.924], [10.074, 1.818, 23.151], [8.334, 7.024, 25.107], [8.34, 9.467, 25.155], [6.585, 3.066, 24.735], [6.406, 1.91, 21.087], [8.336, 0.407, 23.63], [3.051, 0.638, 19.516], [8.27, 1.044, 21.337], [4.835, 1.772, 25.102], [8.593, 9.727, 19.063], [4.84, 5.652, 23.629], [10.087, -0.712, 23.341], [7.769, 3.798, 17.811], [4.834, 4.215, 25.16], [3.122, 5.578, 19.707], [3.08, 1.812, 23.15], [1.34, 4.211, 25.165], [10.082, 7.066, 23.149], [6.589, -0.711, 23.338], [8.408, 5.944, 21.396], [6.949, 3.647, 20.335], [4.471, 9.794, 17.533], [3.097, 1.802, 21.085], [8.499, 8.536, 21.015], [9.777, 3.487, 19.97], [6.589, 8.317, 24.727], [6.582, 1.815, 23.147], [5.069, 4.764, 19.935], [8.335, 4.216, 25.164], [10.181, 1.817, 20.966], [5.855, 1.249, 19.264], [1.33, 1.769, 25.105], [10.084, 3.066, 24.739], [6.72, 7.507, 20.988], [6.588, 4.536, 23.345], [4.597, 3.146, 21.07], [8.337, 5.655, 23.635], [6.61, 6.107, 19.5], [1.668, 9.796, 17.561], [3.09, 8.314, 24.728], [1.34, 5.649, 23.632], [4.755, -0.694, 19.553], [2.273, 7.233, 16.913], [3.096, 7.061, 23.143], [8.329, 1.773, 25.108], [4.844, 7.022, 25.1], [10.088, 4.539, 23.353], [3.109, 7.208, 21.02], [4.836, 0.403, 23.627], [1.246, 4.614, 19.652], [1.259, 5.799, 21.42], [4.839, 0.548, 21.5], [1.346, 0.57, 21.499], [1.345, 7.02, 25.099], [2.262, 3.74, 17.93], [3.088, 4.534, 23.342], [10.088, 8.318, 24.733], [1.357, 8.355, 21.239], [1.553, 3.033, 20.8], [1.338, 9.461, 25.158], [8.358, 4.851, 19.453], [1.393, 9.72, 19.632], [4.889, 5.923, 21.558], [3.085, -0.714, 23.339], [1.336, 0.401, 23.632], [3.086, 3.065, 24.735], [10.166, 5.892, 19.288], [6.589, 7.064, 23.143], [3.094, 8.49, 19.444], [7.967, 0.872, 17.869], [8.452, 8.761, 17.21], [2.916, 1.498, 16.253], [4.358, 6.471, 17.605], [3.009, -0.414, 16.401], [5.812, 7.423, 14.88], [5.635, 5.418, 15.515], [10.213, 0.546, 19.477], [4.182, 6.057, 14.066], [3.304, 6.862, 17.297], [6.709, 2.227, 17.769], [8.397, 4.031, 14.581], [7.585, 8.343, 16.394], [10.437, 4.128, 15.733], [7.266, 8.907, 15.29], [9.416, 4.084, 15.157], [3.696, 4.301, 15.351], [6.393, 7.604, 13.095], [5.506, 2.144, 16.372], [10.254, 8.533, 19.241], [4.455, 8.48, 15.319], [4.504, 5.229, 14.942], [3.675, 3.085, 16.878], [4.917, 3.558, 18.272], [6.891, 7.25, 16.611]]}, "run_times": ["melt and quench of 2 cells with the learned potential PET-MAD, 64 runs (170 atoms): 2,721 to 7,234 s each on 4 vCPUs (AMD EPYC, Intel Xeon).", "r²SCAN relaxation, 125 runs (170 atoms): 143 to 1,451 s each on 16 vCPUs (AMD EPYC, Intel Xeon).", "HSE06 single point, 4 runs (170 atoms): 526 to 774 s each on 16 vCPUs (AMD EPYC, Intel Xeon)."]}